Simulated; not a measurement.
{"series": "The ions of Hf(OMe)ₙ, in the gas", "what_changes": "the number of OMe ligands, n", "about": "These values are gathered from the members' own records, and the series may have further members that aren't given here. A pair of members is compared in the methods that have both. The methods disagree on it if two put it in opposite orders, each by more than any stated margin, and it's otherwise too close to tell if one is within that margin. Signs are counted likewise. A percentage is null where the mean size is within the margin. Agreement between methods doesn't show that they're right.", "quantities": [{"quantity": "the vertical ionisation energy, in eV", "methods_and_checks": ["Single points in PySCF, in a triple-zeta basis with diffuse functions (quadruple zeta for CCSD(T)), on ωB97X-D3(BJ) structures, with a shared spin–orbit shift and, unless the value is vertical, zero-point energy. A member may never have been made. The check that follows covers only the members that are marked as within it. On 24 measured vertical ionisation energies of transition metals' compounds (d⁰ and d¹⁰ halides and oxides, metallocenes and two carbonyls), ωB97M-V is off by a mean of 0.22 eV (2.3%), which passes the limit of 5% that was set beforehand, as do its trends."], "members": [{"member": "Hf(OMe)", "note": "In ωB97M-V, Hf(OMe)⁺ at the neutral's structure is a mixture of spins (⟨S²⟩ is 0.19, against 0.00 for a pure singlet), and no energy is corrected for that.", "ωB97M-V": 6.27, "PBE0-D3(BJ)": 6.27, "r²SCAN-D4": 6.22, "B2GP-PLYP-D3(BJ)": 6.24, "CCSD(T)": 6.29}, {"member": "Hf(OMe)2", "ωB97M-V": 6.79, "PBE0-D3(BJ)": 6.52, "r²SCAN-D4": 6.34, "B2GP-PLYP-D3(BJ)": 6.6, "CCSD(T)": 6.77}, {"member": "Hf(OMe)3", "ωB97M-V": 6.22, "PBE0-D3(BJ)": 6.28, "r²SCAN-D4": 6.34, "B2GP-PLYP-D3(BJ)": 6.17, "CCSD(T)": 6.2}, {"member": "Hf(OMe)4", "ωB97M-V": 9.69, "PBE0-D3(BJ)": 9.04, "r²SCAN-D4": 8.54, "B2GP-PLYP-D3(BJ)": 9.45}], "agreement": {"margin": 0.05, "all methods": {"on_each_member's_sign": {"agree": 4, "disagree": 0}, "on_each_pair's_order": {"agree": 4, "disagree": 1, "too_close_to_tell": 1}}, "PBE0-D3(BJ) against ωB97M-V": {"on_each_member's_sign": {"agree": 4, "disagree": 0}, "on_each_pair's_order": {"agree": 5, "disagree": 0, "too_close_to_tell": 1}, "mean_difference": -0.215, "mean_absolute_difference_as_percent_of_the_mean_size": 3.4, "mean_absolute_difference_in_changes_between_members_as_percent_of_their_mean_size": 22.0}, "r²SCAN-D4 against ωB97M-V": {"on_each_member's_sign": {"agree": 4, "disagree": 0}, "on_each_pair's_order": {"agree": 4, "disagree": 0, "too_close_to_tell": 2}, "mean_difference": -0.383, "mean_absolute_difference_as_percent_of_the_mean_size": 6.1, "mean_absolute_difference_in_changes_between_members_as_percent_of_their_mean_size": 38.5}, "B2GP-PLYP-D3(BJ) against ωB97M-V": {"on_each_member's_sign": {"agree": 4, "disagree": 0}, "on_each_pair's_order": {"agree": 5, "disagree": 0, "too_close_to_tell": 1}, "mean_difference": -0.127, "mean_absolute_difference_as_percent_of_the_mean_size": 1.8, "mean_absolute_difference_in_changes_between_members_as_percent_of_their_mean_size": 7.0}, "CCSD(T) against ωB97M-V": {"on_each_member's_sign": {"agree": 3, "disagree": 0}, "on_each_pair's_order": {"agree": 2, "disagree": 0, "too_close_to_tell": 1}, "mean_difference": -0.00667, "mean_absolute_difference_as_percent_of_the_mean_size": 0.3, "mean_absolute_difference_in_changes_between_members_as_percent_of_their_mean_size": 7.0}}}, {"quantity": "the adiabatic ionisation energy, in eV", "methods_and_checks": ["Single points in PySCF, in a triple-zeta basis with diffuse functions (quadruple zeta for CCSD(T)), on ωB97X-D3(BJ) structures, with a shared spin–orbit shift and, unless the value is vertical, zero-point energy. A member may never have been made. Each ion has the lowest form that any start reached. Other isomers weren't searched for, and may lie lower. The check that follows covers only the members that are marked as within it. On 23 measured adiabatic ionisation energies of transition metals' compounds (small oxides, carbonyls, Cp compounds and three monofluorides), ωB97M-V is off by a mean of 0.22 eV (2.9%), which passes the limit of 5% that was set beforehand, as do its trends."], "members": [{"member": "Hf(OMe)", "note": "In the reference determinant of CCSD(T), Hf(OMe)⁺ is a mixture of spins (⟨S²⟩ is 0.44, against 0.00 for a pure singlet), which makes CCSD(T) less sure.", "ωB97M-V": 6.11, "PBE0-D3(BJ)": 6.13, "r²SCAN-D4": 6.1, "B2GP-PLYP-D3(BJ)": 6.03, "CCSD(T)": 6.15}, {"member": "Hf(OMe)2", "ωB97M-V": 6.32, "PBE0-D3(BJ)": 6.01, "r²SCAN-D4": 5.74, "B2GP-PLYP-D3(BJ)": 6.15, "CCSD(T)": 6.35}, {"member": "Hf(OMe)3", "ωB97M-V": 5.93, "PBE0-D3(BJ)": 5.97, "r²SCAN-D4": 5.99, "B2GP-PLYP-D3(BJ)": 5.9, "CCSD(T)": 5.96}, {"member": "Hf(OMe)4", "note": "In r²SCAN-D4 the adiabatic ionisation energy is above the vertical one, by up to 0.23 eV in electronic energy, which a method's own lowest structures and states couldn't give. These are single points on ωB97X-D3(BJ)'s, so at least one of the two values is poor there.", "ωB97M-V": 9.12, "PBE0-D3(BJ)": 8.94, "r²SCAN-D4": 8.75, "B2GP-PLYP-D3(BJ)": 9.17}], "agreement": {"margin": 0.05, "all methods": {"on_each_member's_sign": {"agree": 4, "disagree": 0}, "on_each_pair's_order": {"agree": 4, "disagree": 2}}, "PBE0-D3(BJ) against ωB97M-V": {"on_each_member's_sign": {"agree": 4, "disagree": 0}, "on_each_pair's_order": {"agree": 4, "disagree": 1, "too_close_to_tell": 1}, "mean_difference": -0.108, "mean_absolute_difference_as_percent_of_the_mean_size": 2.0, "mean_absolute_difference_in_changes_between_members_as_percent_of_their_mean_size": 12.8}, "r²SCAN-D4 against ωB97M-V": {"on_each_member's_sign": {"agree": 4, "disagree": 0}, "on_each_pair's_order": {"agree": 4, "disagree": 2}, "mean_difference": -0.225, "mean_absolute_difference_as_percent_of_the_mean_size": 3.7, "mean_absolute_difference_in_changes_between_members_as_percent_of_their_mean_size": 23.3}, "B2GP-PLYP-D3(BJ) against ωB97M-V": {"on_each_member's_sign": {"agree": 4, "disagree": 0}, "on_each_pair's_order": {"agree": 6, "disagree": 0}, "mean_difference": -0.0575, "mean_absolute_difference_as_percent_of_the_mean_size": 1.2, "mean_absolute_difference_in_changes_between_members_as_percent_of_their_mean_size": 7.3}, "CCSD(T) against ωB97M-V": {"on_each_member's_sign": {"agree": 3, "disagree": 0}, "on_each_pair's_order": {"agree": 3, "disagree": 0}, "mean_difference": 0.0333, "mean_absolute_difference_as_percent_of_the_mean_size": 0.5, "mean_absolute_difference_in_changes_between_members_as_percent_of_their_mean_size": 2.6}}}, {"quantity": "the adiabatic electron affinity, in eV", "methods_and_checks": ["Single points in PySCF, in a triple-zeta basis with diffuse functions (quadruple zeta for CCSD(T)), on ωB97X-D3(BJ) structures, with a shared spin–orbit shift and, unless the value is vertical, zero-point energy. A member may never have been made. Each ion has the lowest form that any start reached. Other isomers weren't searched for, and may lie lower. The check that follows covers only the members that are marked as within it. On 36 measured adiabatic electron affinities of transition metals' compounds (mostly oxides and carbonyls, with only two halides), ωB97M-V is off by a mean of 0.20 eV (9.8%), which passes the limit of 12% that was set beforehand, as do its trends."], "members": [{"member": "Hf(OMe)", "note": "The lowest form found of Hf(OMe)⁻ doesn't hold its electron in ωB97M-V."}, {"member": "Hf(OMe)2", "ωB97M-V": 0.1, "PBE0-D3(BJ)": 0.26, "r²SCAN-D4": 0.49, "B2GP-PLYP-D3(BJ)": 0.1, "CCSD(T)": 0.12}, {"member": "Hf(OMe)3", "ωB97M-V": 0.34, "PBE0-D3(BJ)": 0.29, "r²SCAN-D4": 0.22, "B2GP-PLYP-D3(BJ)": 0.37, "CCSD(T)": 0.48}, {"member": "Hf(OMe)4", "note": "In ωB97M-V the anion lies above the neutral and a free electron, so it's at best metastable.", "ωB97M-V": -0.78, "PBE0-D3(BJ)": -0.71, "r²SCAN-D4": -0.61, "B2GP-PLYP-D3(BJ)": -0.82, "CCSD(T)": -0.72}], "agreement": {"margin": 0.05, "all methods": {"on_each_member's_sign": {"agree": 3, "disagree": 0}, "on_each_pair's_order": {"agree": 2, "disagree": 1}}, "PBE0-D3(BJ) against ωB97M-V": {"on_each_member's_sign": {"agree": 3, "disagree": 0}, "on_each_pair's_order": {"agree": 2, "disagree": 0, "too_close_to_tell": 1}, "mean_difference": 0.06, "mean_absolute_difference_as_percent_of_the_mean_size": 23.0, "mean_absolute_difference_in_changes_between_members_as_percent_of_their_mean_size": 18.8}, "r²SCAN-D4 against ωB97M-V": {"on_each_member's_sign": {"agree": 3, "disagree": 0}, "on_each_pair's_order": {"agree": 2, "disagree": 1}, "mean_difference": 0.147, "mean_absolute_difference_as_percent_of_the_mean_size": 55.7, "mean_absolute_difference_in_changes_between_members_as_percent_of_their_mean_size": 45.5}, "B2GP-PLYP-D3(BJ) against ωB97M-V": {"on_each_member's_sign": {"agree": 3, "disagree": 0}, "on_each_pair's_order": {"agree": 3, "disagree": 0}, "mean_difference": -0.00333, "mean_absolute_difference_as_percent_of_the_mean_size": 5.7, "mean_absolute_difference_in_changes_between_members_as_percent_of_their_mean_size": 6.2}, "CCSD(T) against ωB97M-V": {"on_each_member's_sign": {"agree": 3, "disagree": 0}, "on_each_pair's_order": {"agree": 3, "disagree": 0}, "mean_difference": 0.0733, "mean_absolute_difference_as_percent_of_the_mean_size": 18.0, "mean_absolute_difference_in_changes_between_members_as_percent_of_their_mean_size": 10.7}}}, {"quantity": "the peak of the total cross section for ionisation by electrons, in Å²", "methods_and_checks": ["The binary-encounter-Bethe (BEB) model, on PySCF's Hartree–Fock orbitals with its threshold moved to DFT's ionisation energy, or on G₀W₀'s levels from ωB97X-D3(BJ). Both have core potentials beyond Ne. On 1 measured peak cross section of a transition metal's compound, BEB on Hartree–Fock's levels is off by 0.30 Å² (2.0%), but that is too few to judge."], "members": [{"member": "Hf(OMe)", "BEB on Hartree–Fock's levels": 10.9, "BEB on G₀W₀'s levels": 11.8}, {"member": "Hf(OMe)2", "BEB on Hartree–Fock's levels": 13.6, "BEB on G₀W₀'s levels": 15.5}, {"member": "Hf(OMe)3", "BEB on Hartree–Fock's levels": 17.3, "BEB on G₀W₀'s levels": 20.0}, {"member": "Hf(OMe)4", "BEB on Hartree–Fock's levels": 21.5, "BEB on G₀W₀'s levels": 24.3}], "agreement": {"BEB on G₀W₀'s levels against BEB on Hartree–Fock's levels": {"on_each_member's_sign": {"agree": 4, "disagree": 0}, "on_each_pair's_order": {"agree": 6, "disagree": 0}, "mean_difference": 2.08, "mean_absolute_difference_as_percent_of_the_mean_size": 13.1, "mean_absolute_difference_in_changes_between_members_as_percent_of_their_mean_size": 18.3}}}, {"quantity": "the mean static electronic polarisability, in Å³", "methods_and_checks": ["ωB97M-V without its VV10 term, in PySCF, with all electrons in x2c-TZVPPall and diffuse functions. The polarisability is the electronic part alone, from the dipole in small static fields. The check that follows covers only the members that are marked as within it. On 16 measured polarisabilities (of hydrides, halides, three metallocenes and OsO4), ωB97M-V is off by a mean of 0.31 Å³ (3.6%), which passes the limit of 6% that was set beforehand, as do its trends."], "members": [{"member": "Hf(OMe)", "ωB97M-V": 16.2}, {"member": "Hf(OMe)2", "ωB97M-V": 16.3}, {"member": "Hf(OMe)3", "ωB97M-V": 16.1}, {"member": "Hf(OMe)4", "ωB97M-V": 16.7}]}]}